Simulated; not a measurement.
{"formula": "Pd7Se4", "space_group": "P2_12_12", "property": "lattice thermal conductivity", "of": {"temperature_K": 600}, "method": {"name": "the phonons' Boltzmann equation with three-phonon, four-phonon and isotope scattering but none by electrons, and wave-like tunnelling between branches, on forces from r²SCAN", "program": "The DFT code, phono3py 4.13 and FourPhonon 1.3, with our own scripts for the force constants", "known_error": "In our tests near 300 K, some in PBEsol, crystals that were too anharmonic for this method or had imaginary modes came out at 0.3 to 4 times the measured value."}, "notes": ["In r²SCAN the crystal has no gap, or one of under 0.1 eV. Heat that electrons carry, which is most of a good metal's, is left out, and so is their scattering of phonons. In our test, InAs, InSb and black phosphorus, whose calculated gaps are under 0.1 eV, came within 13% of their measured conductivities. Cu, TiC and θ-TaN came within 15% of the lattice's part in published calculations that have that scattering, but W was 4 times as high. Al was about 2 to 3.5 times as high as published even without it. TiN, HfN, TaC and NbC, which were checked for their high values, were 4 to 9 times as high as published lattice parts.", "An element's sites are numbered in the order in which the structure lists them.", "The supercells' electrons are smeared by 0.2 eV, which weakens any anomaly that comes from the Fermi surface.", "Wavevectors q are in the reciprocal axes of the conventional cell."], "caution": "Some of these results are doubtful; see the notes after them.", "structure": {"cell": {"a": 7.038, "b": 10.36, "c": 5.3}, "sites": [["Pd", "2a", 0, 0, 0.177], ["Pd", "4c", 0.0865, 0.2263, 0.4935], ["Pd", "4c", 0.1259, 0.6328, 0.8378], ["Pd", "4c", 0.1888, 0.4172, 0.1482], ["Se", "2a", 0, 0, 0.6717], ["Se", "2b", 0, 0.5, 0.4999], ["Se", "4c", 0.1746, 0.7803, 0.1843]], "relaxed_in": "r²SCAN", "starting_structure": "a calculated one from the Materials Project"}, "values": {"conductivity_W_per_m_K": null}, "ground_state": {"method": "r²SCAN", "program": "dft", "energy_above_hull_meV_per_atom": 0, "magnetic_order": "none"}, "notes_on_the_results": {"notes": ["The conductivity isn't settled, since in displacements as large as thermal motion's at 600 K the cubic forces are 31.9% of the harmonic ones, and we trust force constants of the lattice at rest only up to 30%. Its phonons' widths are on average 6.5% of their frequencies. The fitted force constants give no imaginary phonon.", "The solution itself came to 0.93 W/(m K), as a mean over directions. That and the figures below may be far off, and count as no values. In our tests, crystals that were too anharmonic mostly came out at 0.4 to 0.9 times their measured conductivities, but CuI at 4 times. The force constants were fitted to the forces in 70 randomly displaced supercells, without the long-range forces of Born charges, which need a gap.", "By direction, the solution came to 0.78 W/(m K) along a, 0.89 along b and 1.11 along c.", "The heat capacity is 2.33 MJ/(m³ K). In displacements as large as classical thermal motion's, the cubic forces are 32% of the harmonic ones. The strongest bonds set that figure, which says little of a loosely held atom. Over all the modes, most of which carry little heat, the phonons' widths are on average 6.5% of their frequencies. Four-phonon collisions make 16% of the scattering of those that carry the heat.", "Half of the heat is carried by phonons below 36 cm⁻¹, and nine tenths below 111, in a spectrum that reaches 259. Half is carried by free paths of over 6.7 nm, in modes that hold 0.74% of the heat capacity. Half is carried by phonons that are faster than 1.7 km/s, and half by those that live longer than 3.4 ps. These medians follow whichever modes still carry the heat, so more scattering can raise them.", "By frequency, in steps of 20 cm⁻¹ from zero, the shares of the heat are 15, 43, 20, 7, 4, 3, 2, 1, 0 and 2%, with 4% above 200. By branch, counted from the lowest at each wavevector, the first 6 carry 21, 23, 21, 8, 4 and 2%, and the other 60 together 21%.", "These are the 8 modes with the largest shares of the heat on this mesh of 315 wavevectors, each with its number of equivalent wavevectors, its frequency, speed and lifetime, and their joint share: branch 3 at q = (0, 1/5, 0), ×2, 26 cm⁻¹, 3.9 km/s, 12 ps, 4.1%; branch 3 at q = (1/7, 0, 0), ×2, 26 cm⁻¹, 3.7 km/s, 10 ps, 3.6%; branch 3 at q = (0, 0, 1/9), ×2, 31 cm⁻¹, 4.3 km/s, 7.0 ps, 3.3%; branch 3 at q = (1/7, 1/5, 0), ×4, 36 cm⁻¹, 3.6 km/s, 5.9 ps, 3.2%; branch 4 at q = (1/7, 1/5, 1/9), ×8, 49 cm⁻¹, 2.8 km/s, 3.4 ps, 2.1%; branch 3 at q = (1/7, 0, 1/9), ×4, 40 cm⁻¹, 3.2 km/s, 4.6 ps, 2.0%; branch 1 at q = (0, 0, 1/9), ×2, 13 cm⁻¹, 1.9 km/s, 21 ps, 1.9%; branch 2 at q = (1/7, 1/5, 1/9), ×8, 22 cm⁻¹, 1.9 km/s, 6.4 ps, 1.9%. The modes nearest Γ also stand for the longer waves that the mesh misses, so their shares, and those of the lowest frequencies, depend on the mesh. The four-phonon rates are sampled at random, so the lifetime and share of a mode that is scattered mostly that way can be far off.", "It would be 11% higher without four-phonon scattering, the same with one isotope of each element, and the same by relaxation times. Tunnelling between modes gives 46% of it, or 0.42 W/(m K), which is left out of the shares of the heat above. Our own correction for the longest sound waves, which phono3py's mesh samples poorly, gives 8% of the conductivity. In grains of 100 nm, whose walls scatter every phonon, it is 0.87 W/(m K), or 94% as much. Of the heat in those grains, tunnelling aside, half is carried below 39 cm⁻¹ and nine tenths below 122, and the lowest three branches carry 61%. With the bulk crystal's tunnelling, the conductivity within such a grain is 0.73 W/(m K) along a, 0.83 along b and 1.04 along c. Tunnelling isn't calculated again for the mean values without four-phonon scattering, with one isotope of each element and in grains, but is held at 0.42 W/(m K).", "By the fitted force constants, the lowest optical mode at Γ is 49 cm⁻¹, moving the atoms mostly along a, with 69% of its kinetic energy on Pd (33% on Pd4 and 16% on Pd1) and 31% on Se (14% on Se1 and 13% on Se2); and the lowest mode of the waves that double the cell, at q = (0, 1/2, 0), is 27 cm⁻¹, moving the atoms mostly along a, with 71% of its kinetic energy on Pd (21% on Pd3 and 21% on Pd4) and 29% on Se (13% on Se3). Under 40 cm⁻¹ the fit can be off by tens of cm⁻¹, and can hide a weak instability.", "At 600 K its phonons are strongly damped. Heat then also shifts their frequencies, which is left out, and can change the value by a third or more.", "A separate calculation of its harmonic spectrum, by frozen waves, found no imaginary mode at its own wavevectors."]}, "run_times": {"this_property": ["Drawing of randomly displaced supercells: 2 s on 4 vCPUs (AMD EPYC).", "r²SCAN single point, 74 runs: from 58 s (66 atoms, 18 k-points) to 4.2 min (110 atoms, 18 k-points) on 16 vCPUs (AMD EPYC), summing to 2.9 h.", "phono3py and FourPhonon, phonon Boltzmann transport with three-phonon scattering and randomly sampled four-phonon processes, after a fit of force constants to given forces (22 atoms, 315 three-phonon q-points): 4.4 min on 16 vCPUs (AMD EPYC).", "Together these used 47 vCPU-hours."]}}